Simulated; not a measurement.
{"reaction": "SeH(NEtMe) → SeH2 + MeN=CHMe", "what": "β-Hydride elimination from NEtMe in (ethylmethylamido)hydridoselenium, in the gas", "ligands": {"NEtMe": "ethylmethylamido"}, "about": "Each species is calculated as one uncharged molecule in vacuum, in its lowest form found, whatever its form in a real solid, liquid or vapour. Molecules are chosen to fill series, and some have never been made.", "series": ["β-Hydride elimination from NEtMe in MH(NEtMe), in the gas", "β-Hydride elimination from X in SeHX, in the gas"], "method": {"program": "The DFT code, in Gaussian basis sets, with all electrons and scalar relativity (X2C).", "structures": "Shapes, conformers and spins were searched with the learned potential OrbMol-v2. The lowest few of each spin were then relaxed in PBE0-D3(BJ), which also gave the harmonic vibrations. That used x2c-TZVPPall on C and H, and the energies' basis on other atoms.", "energies": "Single points on those structures, each with a search for lower electronic states, in x2c-TZVPPall (quadruple zeta from K on) with added diffuse functions, and with no counterpoise correction. Open shells are unrestricted, and so is a singlet where that lowers it. Each species has the spin that is lowest in ωB97M-V, which is the main method. ωB97M(2) is a double hybrid.", "CCSD(T)": "On restricted Hartree–Fock orbitals, in x2c-TZVPPall, plus MP2's change on going to x2c-QZVPPall with added diffuse functions. Hf to Hg instead have cc-pwCVTZ-PP and cc-pwCVQZ-PP, with core potentials. The valence is correlated, with any shells just under it, and the rest is frozen. It isn't extrapolated to a complete basis.", "thermal_terms": "An ideal gas at 1 bar, of rigid rotors with PBE0-D3(BJ)'s unscaled harmonic vibrations. The entropy of modes under about 100 cm⁻¹ is damped by Grimme's formula. Only one conformer counts, so entropies and free energies of floppy molecules are rough. All the methods share these terms, and the spin–orbit shift.", "charges_and_bond_orders": "Intrinsic charges and spin populations come from the DFT code's own form of intrinsic atomic orbitals, and bond orders are Wiberg–Mayer indices in similar orbitals.", "spin_orbit_coupling": "Only degenerate radicals' first-order lowering is counted, from their PBE0 orbitals, or for a free atom from the DFT code's built-in PBE atom."}, "check_against_measurements": "This kind of step is unchecked, as the check had no such case. On 16 measured enthalpies of reductive elimination (of H2, CH4, SiH4 or a halogen, mostly from groups 13 and 14), ωB97M-V is off by a mean of 11 kJ/mol (3.7%), and passes the marks that were set beforehand.", "check_of_the_search": "Of 139 random reactions that were searched again, with 2.5 times the effort and other random starts, 0 of 263 species and 2 of 32 saddles came out over 4 kJ/mol lower. The largest fall in a barrier was 41 kJ/mol (13%). The reaction enthalpies moved by a mean of 0.1 kJ/mol (0.04%). That leaves out 1 whose repeat hadn't ended.", "products_less_reactants": {"enthalpy_at_298_K_kJ_per_mol": {"ωB97M-V": 1.3, "PBE0-D3(BJ)": 9.5, "r²SCAN-D4": 0.0, "ωB97M(2)": 4.7, "CCSD(T)": 0.2}, "agreement": "The 5 values leave its sign open, as at least one is within 4 kJ/mol of zero. They span 10 kJ/mol.", "its_parts_kJ_per_mol": {"ωB97M-V electronic energy": 18.2, "spin–orbit shift": 0.0, "PBE0-D3(BJ) zero-point energy": -22.0, "heating to 298 K": 5.1}, "PBE0-D3(BJ)_entropy_at_298_K_J_per_mol_K": 159, "ωB97M-V_Gibbs_energy_at_1_bar_kJ_per_mol": {"298 K": -46, "500 K": -79, "700 K": -110}, "D3(BJ)_dispersion's_part_of_PBE0's_value_kJ_per_mol": 11.7}, "barrier": {"path": "One step, in the reactant's spin, in which a hydrogen moves from the ligand's β carbon to the centre, through a four-membered ring. No other mechanism was searched, and one may be faster.", "no_result": "The learned potential OrbMol-v2 found a saddle point, but neither PBE0-D3(BJ) nor ωB97M-V gave one from it that joins these reactants and products. That doesn't show that there is none."}, "species": [{"species": "SeH(NEtMe)", "name": "(ethylmethylamido)hydridoselenium", "formula": "C3H9NSe", "spin": "singlet", "starts_relaxed": {"by the learned potential": 32, "by DFT, until clearly higher": 2}, "in_PBE0-D3(BJ)": {"bonds_to_the_centre": [{"ligand": "H", "count": 1, "distances_Å": {"Se–H": 1.487}, "bond_order": 0.94, "relaxed_force_constant_N_per_m": 303, "ligand's_intrinsic_charge_e": 0.02}, {"ligand": "NEtMe", "count": 1, "distances_Å": {"Se–N": 1.842}, "bond_order": 0.96, "relaxed_force_constant_N_per_m": 282, "ligand's_intrinsic_charge_e": -0.17}], "angles_degrees": {"H–Se–N": [98]}, "centre's_charge_e": {"intrinsic": 0.14, "Bader": 0.45}, "dipole_moment_D": 1.39, "highest_filled_level_eV": -6.65, "orbital_gap_eV": 6.35, "zero_point_energy_kJ_per_mol": 310.4, "entropy_at_298_K_J_per_mol_K": 354, "strongest_harmonic_infrared_bands_[cm⁻¹,km/mol]": [[2281, 57], [2949, 46], [2966, 78], [3052, 38], [3067, 40]], "atoms_Å": "Se 0.000 0.000 0.000; H 0.285 -1.292 -0.679; C -2.594 0.978 -1.709; C -1.251 0.766 -2.368; N -0.123 1.066 -1.498; C 1.124 1.133 -2.232; H -2.733 0.298 -0.867; H -3.395 0.798 -2.427; H -2.681 2.001 -1.339; H -1.159 1.443 -3.224; H -1.179 -0.259 -2.771; H 1.380 0.183 -2.727; H 1.040 1.905 -3.002; H 1.937 1.398 -1.558"}}, {"species": "SeH2", "name": "selenium dihydride", "formula": "H2Se", "spin": "singlet", "starts_relaxed": {"by the learned potential": 8, "by DFT, until clearly higher": 3}, "in_PBE0-D3(BJ)": {"bonds_to_the_centre": [{"ligand": "H", "count": 2, "distances_Å": {"Se–H": 1.464}, "bond_order": 0.99, "relaxed_force_constant_N_per_m": 351, "ligand's_intrinsic_charge_e": 0.09}], "angles_degrees": {"H–Se–H": [91]}, "centre's_charge_e": {"intrinsic": -0.17, "Bader": 0.18}, "dipole_moment_D": 0.64, "highest_filled_level_eV": -7.11, "orbital_gap_eV": 6.62, "zero_point_energy_kJ_per_mol": 35.6, "entropy_at_298_K_J_per_mol_K": 219, "strongest_harmonic_infrared_bands_[cm⁻¹,km/mol]": [[1059, 2], [2441, 8], [2455, 7]], "atoms_Å": "Se 0.000 0.000 0.000; H -1.178 -0.353 -0.796; H -0.634 1.249 0.429"}}, {"species": "MeN=CHMe", "name": "N-methylethanimine", "formula": "C3H7N", "smiles": "CC=NC", "spin": "singlet"}], "run_times": ["search over shapes, conformers and spins, with the learned potential OrbMol-v2, 3 runs (3 to 14 atoms): 10 to 55 s each on 4 vCPUs (AMD EPYC, Intel Xeon).", "PBE0-D3(BJ) relaxations and vibrations, in the DFT code, 3 runs (3 to 14 atoms): 15 to 213 s each on 4 vCPUs (AMD EPYC).", "single points in four functionals, with PBE0's charges and bond orders, in the DFT code, 3 runs (3 to 14 atoms): 9 to 129 s each on 4 vCPUs (AMD EPYC).", "CCSD(T) in a triple-zeta basis, and MP2 in a quadruple-zeta one, in the DFT code (14 atoms): 71 s on 16 vCPUs (AMD EPYC).", "CCSD(T) in a triple-zeta basis, and MP2 in a quadruple-zeta one, in the DFT code (3 atoms): 4 s on 4 vCPUs (AMD EPYC).", "CCSD(T) in a triple-zeta basis, and MP2 in a quadruple-zeta one, in the DFT code (11 atoms): 12 s on 8 vCPUs (AMD EPYC).", "search for the saddle point, with the learned potential OrbMol-v2 (14 atoms): 184 s on 4 vCPUs (AMD EPYC).", "PBE0-D3(BJ) saddle search and vibrations, in the DFT code (14 atoms): 897 s on 4 vCPUs (AMD EPYC).", "ωB97M-V saddle search, relaxations and vibrations, in the DFT code (14 atoms): 1,036 s on 8 vCPUs (AMD EPYC)."]}